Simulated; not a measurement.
{"formula": "La2Pd3PtSn2", "space_group": "P3m1", "property": "Bader charges", "method": {"name": "r²SCAN, with Bader's analysis of the density", "program": "our DFT code", "known_error": "In our tests on over 100 crystals, our DFT code's and VASP's mean charges of an element differed by 0.01 e in the median, and by about 0.3 e at most, in perchlorates, where our DFT code's match a calculation with all the electrons."}, "notes": ["Sites are numbered by element in the order of the structure's list, and are given only where an element's atoms differ by 0.05 e or more.", "A Bader charge is not an oxidation state: in a salt it's usually smaller, and in an alloy it also counts how the atoms share the space.", "Our own script averages the atoms' charges, and gives any maximum of the density on a bond between two like atoms of a non-metal or metalloid to those atoms.", "Electrons between the atoms, as in an electride, count as an atom's unless the density has a maximum there.", "The values leave out spin–orbit coupling."], "values": {"mean_charges_e": {"La": 1.61, "Pd": -0.78, "Pt": -1.27, "Sn": 0.19}, "charges_of_unlike_sites_e": {"Pd1": -0.75, "Pd2": -0.82, "Pd3": -0.77, "Sn1": 0.3, "Sn2": 0.08}, "mean_basin_volumes_Å3": {"La": 21.4, "Pd": 21.4, "Pt": 24.9, "Sn": 22.9}}, "structure": {"cell": {"a": 4.635, "c": 9.545}, "sites": [["La", "1a", 0, 0, 0], ["La", "1b", "1/3", "2/3", 0.4961], ["Pd", "1a", 0, 0, 0.3268], ["Pd", "1a", 0, 0, 0.6749], ["Pd", "1b", "1/3", "2/3", 0.8169], ["Pt", "1b", "1/3", "2/3", 0.1735], ["Sn", "1c", "2/3", "1/3", 0.2464], ["Sn", "1c", "2/3", "1/3", 0.746]], "relaxed_in": "r²SCAN", "starting_structure": "a calculated one from the Open Quantum Materials Database"}, "ground_state": {"method": "r²SCAN", "program": "our DFT code", "energy_above_hull_meV_per_atom": 38, "magnetic_order": "none"}, "run_times": {"this_property": ["Our DFT code, r²SCAN single point with Bader charges (8 atoms, 576 k-points): 40 s on 4 vCPUs (AMD EPYC)."]}}